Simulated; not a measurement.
{"formula": "MgCdTe2", "space_group": "R3m", "property": "pair of antisites", "of": {"defect": "Cd and Mg on each other's sites", "charge": 0}, "method": {"name": "r²SCAN+rVV10 supercell, relaxed in a fixed cell", "program": "dft", "known_error": "It wasn't checked against measurement; in seven tests a larger cell changed it by up to 0.34 eV, and may change it by more where the two atoms aren't neighbours or leave their sites."}, "notes": ["Two nearby atoms of unlike elements, from among Cd, Mg and Te, were exchanged in a supercell of 64 atoms that repeats every 13.0 Å, and all atoms were relaxed in the fixed cell.", "Only the neutral defect was calculated, though in a crystal with a gap a charged one may cost less.", "An element's sites are numbered in the order in which the structure lists them.", "The values leave out spin–orbit coupling.", "The remaining notes are on the crystal's structure and ground state.", "The gap in r²SCAN+rVV10 is typically 20 to 30% too narrow, by our tests.", "With spin–orbit coupling a gap in r²SCAN+rVV10 is usually too narrow, so it needn't be nearer the real one than the gap without."], "structure": {"cell": {"a": 4.585, "c": 22.399}, "sites": [["Mg", "3a", 0, 0, 0], ["Cd", "3a", 0, 0, 0.4986], ["Te", "3a", 0, 0, 0.3725], ["Te", "3a", 0, 0, 0.8755]], "relaxed_in": "r²SCAN+rVV10", "starting_structure": "a calculated one from the Alexandria database"}, "values": {"energy_to_exchange_two_nearby_atoms_eV": 0.0}, "ground_state": {"method": "r²SCAN+rVV10", "program": "dft", "energy_above_hull_meV_per_atom": 2, "magnetic_order": "none"}, "notes_on_the_results": {"notes": ["The cheapest pair is Cd–Mg (4.55 Å), whose exchange takes 0.00 eV.", "The mean distance to the atoms that were nearest to each site goes from 2.82 to 2.78 Å with Mg on Cd's site (4 Te) and from 2.79 to 2.83 Å with Cd on Mg's site (4 Te).", "The crystal's gap in r²SCAN+rVV10 is 1.85 eV, and the swap leaves no level deep in it, and no free electrons or holes.", "A learned potential (PET-OMat) gave DFT its first guesses, and found no other low minimum by pushing the atoms around this pair, leaving aside any in which it goes back. Also relaxed: Cd–Mg (4.60 Å), at the same energy. Further pairs were relaxed only with that potential, which puts Cd–Te2 (2.82 Å), Cd–Te1 (2.82 Å), Mg–Te2 (2.79 Å) and Mg–Te1 (2.79 Å) higher, though it can misrank them."]}, "run_times": {"this_property": ["The learned potential PET-OMat, relaxations of a supercell with an antisite pair (64 atoms, 6 defect positions): 51 s on 16 vCPUs (AMD EPYC).", "r²SCAN+rVV10 relaxation in a fixed cell, 3 runs (64 atoms, 4 k-points, 4 steps): 34 to 45 s each on 16 vCPUs (AMD EPYC), summing to 2.0 min.", "r²SCAN+rVV10 single point, 6 runs (64 atoms): from 40 s (4 k-points, spin-polarised) to 2.8 min (3×3×3 k-mesh) on 16 vCPUs (AMD EPYC), summing to 7.7 min.", "r²SCAN+rVV10 single point, 2 runs (4 atoms): 6 s (64 k-points) and 10 s (432 k-points) on 4 vCPUs (AMD EPYC).", "Together these used 2.8 vCPU-hours.", "Its runs, timed or not, include those on the perfect crystal."]}}